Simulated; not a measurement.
{"formula": "NaSe2", "space_group": "I-42d", "property": "effective masses", "method": {"name": "r²SCAN+rVV10 without spin–orbit coupling or phonons, as the bare bands' conductivity masses, averaged over each edge's carriers at 300 K", "program": "The DFT code and BoltzTraP2 26.3.1", "known_error": "We have no test on bands as narrow as its holes', whose masses depend strongly on the functional, and whose real carriers often hop as small polarons, while in our tests the electrons' masses of 12 semiconductors were 8% off HSE06's."}, "notes": ["A carrier's mass is the harmonic mean over directions.", "The distance to the next band is the least at one k-point, among the states within 0.1 eV of the edge.", "Spin–orbit coupling splits a degenerate valence top, and can make the holes' density-of-states mass lighter.", "Coordinates of k are in the reciprocal axes of the conventional cell.", "The remaining notes are on the crystal's structure and ground state.", "The gap in r²SCAN+rVV10 is typically 20 to 30% too narrow, by our tests."], "values": {"electron_mass_mₑ": 1.9, "electron_masses_by_direction_mₑ": {"in the ab plane": 1.7, "along c": 2.7}, "electron_density_of_states_mass_mₑ": 4.2, "effective_density_of_conduction_states_at_300_K_per_cm3": 2.2e+20, "conduction_bottom_at": "near k = (0.33, 0.33, 0)", "distance_to_the_next_conduction_band_eV": 0.0, "hole_mass_mₑ": 6.2, "hole_masses_by_direction_mₑ": {"in the ab plane": 7.5, "along c": 4.7}, "hole_density_of_states_mass_mₑ": 16, "effective_density_of_valence_states_at_300_K_per_cm3": 1.6e+21, "valence_top_at": "near k = (0, 0, 0.5)", "distance_to_the_next_valence_band_eV": 0.0}, "structure": {"cell": {"a": 10.165, "c": 11.973}, "sites": [["Na", "8c", 0, 0, 0.193], ["Na", "8d", 0.2513, 0.25, 0.125], ["Se", "16e", 0.0186, 0.2292, 0.9551], ["Se", "16e", 0.1204, 0.64, 0.6572]], "relaxed_in": "r²SCAN+rVV10", "starting_structure": "a measured one from the Crystallography Open Database"}, "ground_state": {"method": "r²SCAN+rVV10", "program": "dft", "energy_above_hull_meV_per_atom": 1, "magnetic_order": "none"}, "notes_on_the_results": {"notes": ["Two bands meet at the valence top, to within 5 meV."]}, "run_times": {"this_property": ["r²SCAN+rVV10 single point with band energies, 6 runs (24 atoms, 16 k-points): from 15 s (bands at 17 k-points) to 3.5 min (bands at 320 k-points) on 16 vCPUs (AMD EPYC), summing to 11 min.", "r²SCAN+rVV10 single point with band energies (24 atoms, 16 k-points, bands at 2 k-points): 19 s on 4 vCPUs (AMD EPYC).", "BoltzTraP2, band interpolation and Boltzmann transport (24 atoms, 10 bands, 434 irreducible k-points): 8 s on 4 vCPUs (AMD EPYC).", "Together these used 2.9 vCPU-hours."]}}